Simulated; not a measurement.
{"reaction": "CoCl2(thf) → CoCl2 + THF", "what": "Loss of thf from dichloro(tetrahydrofuran)cobalt as a neutral molecule, in the gas", "ligands": {"thf": "tetrahydrofuran"}, "about": "Each species is calculated as one uncharged molecule in vacuum, in its lowest form found, whatever its form in a real solid, liquid or vapour. Molecules are chosen to fill series, and some have never been made.", "series": ["Loss of thf from MCl2(thf) as a neutral molecule, in the gas", "Loss of L from CoCl2L as a neutral molecule, in the gas"], "method": {"program": "The DFT code, in Gaussian basis sets, with all electrons and scalar relativity (X2C).", "structures": "Shapes, conformers and spins were searched with the learned potential OrbMol-v2. The lowest few of each spin were then relaxed in PBE0-D3(BJ), which also gave the harmonic vibrations. That used x2c-TZVPPall on C and H, and the energies' basis on other atoms.", "energies": "Single points on those structures, each with a search for lower electronic states, in x2c-TZVPPall (quadruple zeta from K on) with added diffuse functions, and with no counterpoise correction. Open shells are unrestricted, and so is a singlet where that lowers it. Each species has the spin that is lowest in ωB97M-V, which is the main method. ωB97M(2) is a double hybrid. Its second-order term can fail badly for a partly filled d shell, above all in the first row.", "CCSD(T)": "On restricted Hartree–Fock orbitals, in x2c-TZVPPall, plus MP2's change on going to x2c-QZVPPall with added diffuse functions. Hf to Hg instead have cc-pwCVTZ-PP and cc-pwCVQZ-PP, with core potentials. The valence is correlated, with any shells just under it, and the rest is frozen. It isn't extrapolated to a complete basis.", "thermal_terms": "An ideal gas at 1 bar, of rigid rotors with PBE0-D3(BJ)'s unscaled harmonic vibrations. The entropy of modes under about 100 cm⁻¹ is damped by Grimme's formula. Only one conformer counts, so entropies and free energies of floppy molecules are rough. All the methods share these terms, and the spin–orbit shift.", "charges_and_bond_orders": "Intrinsic charges and spin populations come from the DFT code's own form of intrinsic atomic orbitals, and bond orders are Wiberg–Mayer indices in similar orbitals.", "spin_orbit_coupling": "Only degenerate radicals' first-order lowering is counted, from their PBE0 orbitals, or for a free atom from the DFT code's built-in PBE atom."}, "check_against_measurements": "On 25 measured binding enthalpies of neutral ligands (mostly CO on transition metals, and amines and ethers on group 13), ωB97M-V is off by a mean of 13 kJ/mol (12%), and misses the marks that were set beforehand. Its changes between like molecules are 52% off, and 23 of the 27 clear ones have the right sign. The other methods' mean errors are PBE0-D3(BJ) 14% (a miss), r²SCAN-D4 17% (a miss), ωB97M(2) 27% (a miss), CCSD(T) 9.9% on 18. CCSD(T)'s leaves out 2 cases with a free Cu atom or opposed spins, withheld by a rule made after this check showed that such values can be far off.", "check_of_the_search": "Of 139 random reactions that were searched again, with 2.5 times the effort and other random starts, 0 of 263 species and 2 of 32 saddles came out over 4 kJ/mol lower. The largest fall in a barrier was 41 kJ/mol (13%). The reaction enthalpies moved by a mean of 0.1 kJ/mol (0.04%). That leaves out 1 whose repeat hadn't ended.", "products_less_reactants": {"enthalpy_at_298_K_kJ_per_mol": {"ωB97M-V": 90.0, "PBE0-D3(BJ)": 88.2, "r²SCAN-D4": 87.9, "ωB97M(2)": 91.5, "CCSD(T)": 101.3}, "agreement": "The 5 values agree on its sign. They span 13 kJ/mol, or 15% of ωB97M-V's.", "its_parts_kJ_per_mol": {"ωB97M-V electronic energy": 101.0, "spin–orbit shift": -6.2, "PBE0-D3(BJ) zero-point energy": -5.2, "heating to 298 K": 0.3}, "PBE0-D3(BJ)_entropy_at_298_K_J_per_mol_K": 139, "ωB97M-V_Gibbs_energy_at_1_bar_kJ_per_mol": {"298 K": 49, "500 K": 19, "700 K": -11}, "D3(BJ)_dispersion's_part_of_PBE0's_value_kJ_per_mol": 12.6}, "the_broken_bond_in_PBE0-D3(BJ)": {"ligand": "thf", "distances_Å": {"Co–O": 2.006}, "bond_order": 0.24, "relaxed_force_constant_N_per_m": 107, "ligand's_intrinsic_charge_e": 0.1, "ligand's_Bader_charge_e": 0.09, "electronic_energy_to_part_the_unrelaxed_fragments_kJ_per_mol": 119, "their_relaxation_afterwards_kJ_per_mol": {"the rest": -16, "the ligand": -4}}, "ceilings_on_the_rate": {"method": "A rough ceiling, as no path was searched: the equilibrium constant, times the rate at which the two products would rejoin if every collision of hard spheres 5 Å across did so, and at most kT/h. A barrier to rejoining, a change of spin or the need to line up makes the real rate lower, perhaps by powers of ten. It's the forward rate alone, in the high-pressure limit, so a small molecule at a reactor's pressure can be far slower, and a surface far faster. The rates aren't checked against measurements, and an error of 10 kJ/mol changes one 8-fold at 300 °C. The methods share their entropies, whose error can be tenfold too, and isn't in the spread.", "200 °C": {"log10_of_the_rate_per_s": {"ωB97M-V": 7.2, "PBE0-D3(BJ)": 7.4, "r²SCAN-D4": 7.5, "ωB97M(2)": 7.1, "CCSD(T)": 6.0}, "spread_across_methods_in_powers_of_ten": 1.5, "in_ωB97M-V": {"set_by": "the products' parting", "ΔH_kJ_per_mol": 89, "log10_of_the_prefactor_of_exp(−ΔH/RT)_per_s": 17.0}}, "300 °C": {"log10_of_the_rate_per_s": {"ωB97M-V": 9.0, "PBE0-D3(BJ)": 9.1, "r²SCAN-D4": 9.2, "ωB97M(2)": 8.8, "CCSD(T)": 7.9}, "spread_across_methods_in_powers_of_ten": 1.2, "in_ωB97M-V": {"set_by": "the products' parting", "ΔH_kJ_per_mol": 88, "log10_of_the_prefactor_of_exp(−ΔH/RT)_per_s": 17.0}}, "400 °C": {"log10_of_the_rate_per_s": {"ωB97M-V": 10.2, "PBE0-D3(BJ)": 10.3, "r²SCAN-D4": 10.4, "ωB97M(2)": 10.1, "CCSD(T)": 9.3}, "spread_across_methods_in_powers_of_ten": 1.0, "in_ωB97M-V": {"set_by": "the products' parting", "ΔH_kJ_per_mol": 87, "log10_of_the_prefactor_of_exp(−ΔH/RT)_per_s": 17.0}}}, "species": [{"species": "CoCl2(thf)", "name": "dichloro(tetrahydrofuran)cobalt", "formula": "C4H8Cl2CoO", "spin": "quartet", "⟨S²⟩_in_ωB97M-V": 3.758, "spins_tried": ["doublet", "quartet"], "starts_relaxed": {"by the learned potential": 46, "by DFT, until clearly higher": 5}, "in_PBE0-D3(BJ)": {"bonds_to_the_centre": [{"ligand": "Cl", "count": 2, "distances_Å": {"Co–Cl": 2.145}, "bond_order": 0.57, "relaxed_force_constant_N_per_m": 195, "ligand's_intrinsic_charge_e": -0.66}, {"ligand": "thf", "count": 1, "distances_Å": {"Co–O": 2.006}, "bond_order": 0.24, "relaxed_force_constant_N_per_m": 107, "ligand's_intrinsic_charge_e": 0.1}], "angles_degrees": {"Cl–Co–Cl": [151], "Cl–Co–O": [102, 106]}, "centre's_charge_e": {"intrinsic": 1.22, "Bader": 1.22}, "centre's_intrinsic_spin_population": 2.74, "dipole_moment_D": 6.88, "highest_filled_level_eV": -7.54, "orbital_gap_eV": 4.99, "zero_point_energy_kJ_per_mol": 318.7, "entropy_at_298_K_J_per_mol_K": 445, "strongest_harmonic_infrared_bands_[cm⁻¹,km/mol]": [[447, 110], [909, 114], [1075, 82], [3069, 46], [3081, 22]], "atoms_Å": "Co 0.000 0.000 0.000; Cl -0.387 0.173 -2.103; Cl 1.175 -0.725 1.651; C -3.074 1.599 2.537; C -3.633 1.911 1.154; C -2.388 1.901 0.293; O -1.511 0.939 0.927; C -2.016 0.564 2.230; H -3.825 1.221 3.230; H -2.620 2.489 2.978; H -4.323 1.128 0.835; H -4.154 2.867 1.105; H -2.545 1.581 -0.735; H -1.878 2.867 0.295; H -1.172 0.546 2.916; H -2.437 -0.442 2.155"}}, {"species": "CoCl2", "name": "cobalt dichloride", "formula": "Cl2Co", "spin": "quartet", "⟨S²⟩_in_ωB97M-V": 3.762, "spins_tried": ["doublet", "quartet"], "starts_relaxed": {"by the learned potential": 14, "by DFT, until clearly higher": 7}, "in_PBE0-D3(BJ)": {"bonds_to_the_centre": [{"ligand": "Cl", "count": 2, "distances_Å": {"Co–Cl": 2.078}, "bond_order": 0.7, "relaxed_force_constant_N_per_m": 259, "ligand's_intrinsic_charge_e": -0.57}], "angles_degrees": {"Cl–Co–Cl": [180]}, "centre's_charge_e": {"intrinsic": 1.14, "Bader": 1.13}, "centre's_intrinsic_spin_population": 2.72, "dipole_moment_D": 0.0, "highest_filled_level_eV": -8.91, "orbital_gap_eV": 5.1, "zero_point_energy_kJ_per_mol": 6.2, "entropy_at_298_K_J_per_mol_K": 286, "strongest_harmonic_infrared_bands_[cm⁻¹,km/mol]": [[517, 136]], "atoms_Å": "Co 0.000 0.000 0.000; Cl 1.914 -0.269 0.765; Cl -1.914 0.269 -0.765"}}, {"species": "THF", "name": "tetrahydrofuran", "formula": "C4H8O", "smiles": "C1CCOC1", "spin": "singlet"}], "run_times": ["search over shapes, conformers and spins, with the learned potential OrbMol-v2, 3 runs (3 to 16 atoms): 10 to 253 s each on 4 vCPUs (AMD EPYC).", "PBE0-D3(BJ) relaxations and vibrations, in the DFT code (16 atoms): 1,632 s on 8 vCPUs (AMD EPYC).", "single points in four functionals, with PBE0's charges and bond orders, in the DFT code (16 atoms): 445 s on 8 vCPUs (AMD EPYC).", "PBE0-D3(BJ) relaxations and vibrations, in the DFT code, 2 runs (3 to 13 atoms): 22 to 777 s each on 4 vCPUs (AMD EPYC).", "single points in four functionals, with PBE0's charges and bond orders, in the DFT code, 2 runs (3 to 13 atoms): 46 to 56 s each on 4 vCPUs (AMD EPYC).", "CCSD(T) in a triple-zeta basis, and MP2 in a quadruple-zeta one, in the DFT code (16 atoms): 173 s on one H200.", "CCSD(T) in a triple-zeta basis, and MP2 in a quadruple-zeta one, in the DFT code (3 atoms): 91 s on 4 vCPUs (AMD EPYC).", "CCSD(T) in a triple-zeta basis, and MP2 in a quadruple-zeta one, in the DFT code (13 atoms): 18 s on 16 vCPUs (AMD EPYC).", "PBE0-D3(BJ) single points of the two unrelaxed fragments, in the DFT code (3 atoms): 22 s on 4 vCPUs (AMD EPYC)."]}